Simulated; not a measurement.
{"formula": "NbP2", "space_group": "C2/m", "property": "relaxed structure and formation energy", "method": {"name": "r²SCAN", "program": "dft", "known_error": "On compounds other than oxides and halides in our tests, it missed measured formation enthalpies by 0.06 eV per atom and volumes by 1.6% on average. Its competing phases and elements may have used any of our builds. Put on one zero, their energies agreed within 0.13 meV per atom in nine of ten, but about one magnetic run in fifty ended in another state."}, "notes": ["A learned potential took the relaxation's first steps, and DFT finished it. No distortion of lower symmetry was looked for, except any that an order of spins or orbitals brings, so the crystal may be unstable against one.", "The hull is built from a list of measured and predicted phases of these elements, in the same method. Most of those were relaxed by a learned potential and then loosely by DFT, which in a few left the potential's cell as it was.", "In our tests the cohesive energies of 22 transition metals missed by 0.4 eV per atom on average, and a compound carries its elements' errors in proportion.", "The states at the Fermi level are averaged over about 0.1 eV.", "A label such as P1 counts that element's sites, in the structure's order.", "The formation energy is relative to bcc Nb and black P (measured enthalpies usually start from red P or else from white P, which lies higher).", "Our list of phases has no other structure of this formula, so none was compared."], "values": {"formation_energy_eV_per_atom": -0.771, "energy_above_hull_meV_per_atom": 0, "cohesive_energy_eV_per_atom": 5.17, "band_gap_eV": 0.0, "states_at_fermi_level_per_eV_per_atom": 0.04, "unenhanced_sommerfeld_coefficient_mJ_per_K2_per_mol_of_atoms": 0.1, "density_g_per_cm3": 5.33, "volume_Å3_per_atom": 16.09, "magnetic_order": "none", "dimensions_of_bonding": 3, "is_polar": false, "nearest_neighbours_Å": {"P–P": 2.2, "Nb–P": 2.58}, "neighbours": {"Nb": "8 P at 2.58 to 2.63 Å and 3 Nb (1 at 2.98 and 2 at 3.29 Å)", "P1": "1 P at 2.20 Å and 3 Nb at 2.58 Å", "P2": "5 Nb (2 at 2.61, 1 at 2.62 and 2 at 2.63 Å) and 1 P at 2.77 Å"}, "lowest_mixture_of_other_formulas": [{"formula": "Nb2P5", "space_group": "Pnma", "share_of_atoms": 0.778, "formation_energy_eV_per_atom": -0.642, "structure_is_from": "the Materials Project"}, {"formula": "NbP", "space_group": "I4_1md", "share_of_atoms": 0.222, "formation_energy_eV_per_atom": -1.107, "structure_is_from": "the Materials Project"}], "energy_above_that_mixture_meV_per_atom": -26}, "measured": ["Measured: density 5.392 g/cm³ (X-ray)."], "structure": {"cell": {"a": 8.874, "b": 3.294, "c": 7.558, "beta": 119.06}, "sites": [["Nb", "4i", 0.1598, 0, 0.2008], ["P", "4i", 0.1332, 0, 0.5265], ["P", "4i", 0.4032, 0, 0.0988]], "relaxed_in": "r²SCAN", "before_relaxation": {"source": "a calculated one from the Materials Project", "space_group": "C2/m", "cell": {"a": 8.888, "b": 3.304, "c": 7.578, "beta": 119.07}, "sites": [["Nb", "4i", 0.1599, 0, 0.2012], ["P", "4i", 0.1327, 0, 0.5264], ["P", "4i", 0.4027, 0, 0.0985]]}}, "notes_on_the_results": {"notes": ["Through its 8 P, Nb shares faces with 3 Nb, edges with 6 Nb, and corners with 4 Nb.", "The relaxed crystal is itself among the listed phases, one from the Materials Project, and the Materials Project or the COD lists a sample in its space group.", "No lower state came from starting with parallel spins.", "It has no gap, as the valence and conduction bands overlap, by at least 0.28 eV."]}, "run_times": {"relaxation_and_ground_state": ["r²SCAN single point, 6 runs (6 atoms): from 8 s (108 k-points, spin-polarised) to 17 s (960 k-points) on 4 vCPUs (AMD EPYC), summing to 72 s.", "r²SCAN relaxation (6 atoms, 200 k-points, 6 steps): 14 s on 4 vCPUs (AMD EPYC).", "r²SCAN single point with band energies, 2 runs (6 atoms, 480 k-points): 11 s (bands at 614 k-points) and 16 s (bands at 2,254 k-points) on 16 vCPUs.", "r²SCAN single point with band energies, 2 runs (6 atoms, 480 k-points): 11 s (bands at 30 k-points) and 12 s (bands at 59 k-points) on 4 vCPUs (AMD EPYC).", "Together these used 14 vCPU-minutes."]}}